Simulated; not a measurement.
{"formula": "BaCuScTe2Se", "space_group": "Cmcm", "property": "doping limits", "method": {"name": "r²SCAN+rVV10 supercells of the charged native defects, at one k-point, corrected for their size, and set against HSE06's band edges", "program": "VASP 6.6.1, with our DFT code for the band edges and the permittivity, and pydefect 0.10.1 for the correction", "known_error": "Where two crystals' limits differed by 0.75 eV or more, the one with the lower value had reached the higher measured carrier density in 26 of 26 p-type pairs, mostly against three oxides, and 36 of 47 n-type ones, and in wide gaps the limits can be too hopeful by 0.7 eV or more."}, "notes": ["A limit is the Fermi level at which the first of these native defects costs nothing, and says nothing of whether a dopant dissolves or is shallow.", "The remaining notes are on the crystal's structure and ground state.", "r²SCAN+rVV10 puts Cu's and Ag's filled d levels too high, so such a compound's gap is typically 0.6 to 1.1 eV too narrow, and can close.", "With spin–orbit coupling a gap in r²SCAN+rVV10 is usually too narrow, so it needn't be nearer the real one than the gap without."], "caution": "Some of these results are doubtful; see the notes after them.", "structure": {"cell": {"a": 4.225, "b": 14.522, "c": 10.556}, "sites": [["Ba", "4c", 0, 0.2656, 0.25], ["Cu", "4c", 0, 0.5277, 0.25], ["Sc", "4a", 0, 0, 0], ["Te", "8f", 0, 0.3652, 0.5535], ["Se", "4c", 0, 0.9393, 0.25]], "relaxed_in": "r²SCAN+rVV10", "starting_structure": "a calculated one from the Open Quantum Materials Database"}, "values": {"host_band_gap_eV": 1.01, "p_type_limit_above_valence_band_eV": -0.41, "n_type_limit_below_conduction_band_eV": 0.27, "growth_for_these_limits": "the best for each doping"}, "ground_state": {"method": "r²SCAN+rVV10", "program": "our DFT code", "energy_above_hull_meV_per_atom": 4, "magnetic_order": "none"}, "notes_on_the_results": {"notes": ["The limits are from vacancies of Ba, Cu, Sc, Te and Se; interstitial Ba, Cu, Sc, Te and Se; the antisites Se on Ba, Se on Cu, Se on Sc, Te on Ba, Te on Cu, Te on Sc, Ba on Se, Ba on Te, Ba on Cu, Cu on Se, Cu on Te, Sc on Se, Sc on Te, Sc on Ba, Sc on Cu, Ba on Sc, Cu on Ba and Cu on Sc. Net charges are in brackets, with any spin. With its electrons paired, each is taken at its usual charges, or, if it has none, at growing charges of both signs, up to one that is too great for it, and beyond 4 only as far as its ions' full charges lead. Unpaired electrons are tried where one of those states has a level for them. A listed state needn't be the defect's stable one anywhere in the gap, and at a high charge may include carriers that the host traps beside it. The supercell has 48 atoms, and its images lie 9.6 Å apart. There, at one mean-value k-point, away from Γ, VASP relaxed 147 defect structures with PBEsol, and then, with r²SCAN+rVV10, each defect's best at each charge that it held. A relaxation stops, often at its first step in the second functional, once it is predicted to gain under 4 meV more in the first or 8 meV in the second, and that gain is counted. One that runs out of steps may have up to 50 meV left. The size correction (after Kumagai and Oba) uses a static permittivity of 15 to 25 by axis.", "Aligned by the mean electrostatic potential, HSE06's valence-band top lies 0.36 eV below r²SCAN+rVV10's, and its conduction-band bottom 0.14 eV above r²SCAN+rVV10's, whose gap is 0.51 eV with the supercell's settings. These values leave out spin–orbit coupling, which narrows the ground state's gap by 0.14 eV. The chemical potentials are bounded by the crystal's competing phases, calculated in our DFT code with r²SCAN+rVV10 at 0 K. Any lower form of its own formula is ignored. These energies put the crystal 4 meV per atom above its competing phases of other formulas, which is within the functional's error, so it is taken as level with them, which narrows the chemical potentials' range or fixes them.", "p-type limit: −0.41 eV, counted from the valence-band top into the gap, and so inside the band. Only with the Fermi level there would Sc on Cu (2+) cost nothing. This is with chemical potentials, counted from the elements at 0 K, of −4.16 eV for Ba, −0.08 eV for Cu, −3.76 eV for Sc, −0.07 eV for Te and −0.83 eV for Se, in equilibrium with solid BaCuScSe₃ from OQMD, solid BaCuScTe₃ from OQMD, solid BaTe from the Materials Project, solid BaTe₂ from the Materials Project and solid Cu₅Te₄ from our own calculations. The limit depends on how stable solid BaCuScTe₃ and solid Cu₅Te₄ really are, for which only a predicted structure was used.", "In that growth, with the Fermi level at the valence-band top, the formation energies, in the order in which the donors would pin it, are 0.82 eV for Sc on Cu (2+), 0.47 eV for interstitial Cu (+), 1.62 eV for the Se vacancy (2+), 2.68 eV for Te on Cu (3+), 1.86 eV for the Te vacancy (2+), 2.85 eV for Cu on Se (3+), 0.98 eV for Te on Sc (+), 3.58 eV for Se on Cu (3+), 3.59 eV for interstitial Sc (3+), 4.85 eV for Ba on Te (4+), 4.96 eV for Ba on Se (4+), 6.27 eV for Sc on Se (5+), 2.61 eV for Te on Cu (2+, spin 1/2), 2.71 eV for Cu on Se (2+, spin 1/2), 5.72 eV for Sc on Se (4+, spin 1/2), 7.19 eV for Sc on Te (5+), 1.48 eV for Sc on Ba (+), 4.63 eV for Sc on Se (3+), 3.22 eV for Te on Ba (2+), 3.28 eV for Se on Cu (2+, spin 1/2), 6.71 eV for Sc on Te (4+, spin 1/2), 5.13 eV for Ba on Se (3+, spin 1/2), 5.18 eV for Ba on Te (3+, spin 1/2), 3.91 eV for interstitial Sc (2+, spin 1/2), 2.03 eV for Te on Ba (+, spin 1/2), 6.18 eV for Sc on Te (3+), 2.30 eV for Se on Sc (+), 2.57 eV for Cu on Se (+), 2.74 eV for Te on Cu (+), 5.96 eV for interstitial Ba (2+), 3.02 eV for Cu on Te (+), 3.08 eV for Se on Cu (+), 6.24 eV for Sc on Se (2+, spin 3/2), 6.26 eV for Sc on Te (2+, spin 1/2), 6.27 eV for Ba on Se (2+), 6.41 eV for Ba on Te (2+), 3.82 eV for Ba on Cu (+) and 7.32 eV for Sc on Se (+). Where a defect costs more at a greater charge, by these energies it never takes that charge with the Fermi level in the gap. For a lower form of interstitial Ba (2+) there is only a rough estimate from PBEsol, by which it would pin the Fermi level later. Sc on Cu (2+) has 2 Se at 2.52 Å and 2 Te at 2.75 Å, where Cu had 2 Se at 2.47 Å and 2 Te at 2.59 Å.", "n-type limit: 0.27 eV, counted from the conduction-band bottom into the gap. With the Fermi level there, the Cu vacancy (−) costs nothing. By HSE06's edges that is too near the edge to tell whether n-type doping is hindered. This is with chemical potentials, counted from the elements at 0 K, of −3.99 eV for Ba, 0.00 eV for Cu, −3.50 eV for Sc, −0.24 eV for Te and −1.00 eV for Se, in equilibrium with elemental Cu, solid BaCuScSe₃ from OQMD, solid BaCuScTe₃ from OQMD, solid BaTe from the Materials Project and solid BaSc₂Se₄ (structure by analogy).", "In that growth, with the Fermi level at the conduction-band bottom, the formation energies, in the order in which the acceptors would pin it, are −0.27 eV for the Cu vacancy (−), −0.37 eV for the Ba vacancy (2−), 0.23 eV for the Sc vacancy (3−), 0.64 eV for Cu on Sc (2−), 0.47 eV for Cu on Ba (−), 1.02 eV for the Sc vacancy (2−, spin 1/2), 1.94 eV for Te on Ba (3−, spin 1/2), 2.72 eV for Te on Ba (4−), 2.94 eV for Se on Ba (4−), 2.35 eV for Se on Sc (3−), 2.41 eV for Se on Ba (3−, spin 1/2), 1.64 eV for Te on Ba (2−), 2.48 eV for Te on Sc (3−), 1.87 eV for Se on Ba (2−), 0.94 eV for Cu on Sc (−, spin 1/2), 1.01 eV for Ba on Sc (−), 2.19 eV for Te on Sc (2−, spin 1/2), 2.60 eV for Se on Sc (2−, spin 1/2), 1.60 eV for Te on Ba (−, spin 1/2), 3.54 eV for interstitial Se (2−), 2.10 eV for Se on Ba (−, spin 1/2), 2.13 eV for Te on Sc (−), 2.73 eV for Se on Sc (−) and 8.14 eV for Sc on Se (−). Where a defect costs more at a greater charge, by these energies it never takes that charge with the Fermi level in the gap. Around the Cu vacancy (−), its 2 nearest Se (at first 2.47 Å away) move about 0.05 Å outwards, and its 2 nearest Te (at first 2.59 Å away) move about 0.05 Å inwards.", "Se on Ba (2+), Se on Ba (+), Se on Sc (3+), Se on Sc (2+), Te on Ba (4+), Te on Ba (3+), Te on Sc (3+), Te on Sc (2+), Cu on Te (3+) and Cu on Te (2+) are left out, since each doesn't hold that charge here, and takes electrons from the valence band or from distant atoms. Sc on Te (+), the Se vacancy (2−), the Se vacancy (−), the Te vacancy (2−), the Te vacancy (−), interstitial Se (−), interstitial Te (2−), interstitial Te (−), Se on Sc (5−), Se on Sc (4−), Te on Sc (5−), Te on Sc (4−), Ba on Se (2−), Ba on Se (−), Ba on Te (2−), Ba on Te (−), Cu on Se (−), Cu on Te (−), Sc on Se (3−), Sc on Se (2−) and Sc on Te (−) are left out, since each doesn't hold that charge here, and gives electrons to the conduction band or to distant atoms. Whether a defect holds a charge was tested only in PBEsol or r²SCAN, so a state that is left out might be held with the Fermi level between r²SCAN's band edge and HSE06's. The p-type limit lies beyond r²SCAN's own band edge, so such a state could pin the Fermi level sooner. A hole or an electron in a wide orbital that is made of a band's own states is taken to move with that band's edge from r²SCAN to HSE06. The formation energies above include that change, which is 1.45 eV for Te on Ba (2+), 0.36 eV for Te on Ba (+, spin 1/2), 0.28 eV for Ba on Se (2+), 0.28 eV for Ba on Te (2+), 0.36 eV for the Sc vacancy (2−, spin 1/2), 0.28 eV for Te on Ba (4−) and 0.14 eV for Te on Ba (3−, spin 1/2)."]}, "run_times": {"this_property": ["Our DFT code, r²SCAN single point, 2 runs (12 atoms): 16 s (48 k-points) and 30 s (144 k-points) on 4 vCPUs (AMD EPYC).", "Our DFT code, r²SCAN single point with band energies (12 atoms, 96 k-points, bands at 99 k-points): 16 s on 16 vCPUs (AMD EPYC).", "Our DFT code, r²SCAN single point with band energies (12 atoms, 96 k-points, bands at 8 k-points): 22 s on 4 vCPUs (AMD EPYC).", "Our DFT code, HSE06 single point with band energies (12 atoms, 81 k-points, bands at 1 k-point): 3.4 min on 16 vCPUs (AMD EPYC).", "Our DFT code, HSE06 single point (12 atoms, 81 k-points): 3.7 min on 16 vCPUs (AMD EPYC).", "Our DFT code, r²SCAN single point with band energies (12 atoms, 81 k-points, bands at 4 k-points): 14 s on 4 vCPUs (Intel Xeon).", "Our DFT code, r²SCAN DFPT Γ-point phonons, permittivity and Born charges with their ground state (12 atoms, 96 k-points, 324-point k-mesh for the density and further k-points of its own for the field's response): 3.1 min on 16 vCPUs (AMD EPYC).", "pydefect, finite-size charge corrections, 213 runs: 2 to 4 s each on 4 vCPUs, summing to 7.4 min.", "Its runs, timed or not, include those on the perfect crystal, and any on an element, but not those behind its hull of competing phases."]}}